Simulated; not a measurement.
{"formula": "NaAgVBr6", "space_group": "C2", "property": "magnetic ground state among collinear orders", "method": {"name": "r²SCAN+U+rVV10 (U = 1 eV on V)", "program": "dft", "known_error": "On oxides and halides with a U in our tests, it told rightly whether a magnet has a net moment or is an antiferromagnet in 158 of 184, missed measured ordered moments by 0.3 μB on average, and gave an order to 10 of 11 that really have none. Its competing phases and elements may have used any of our builds. Put on one zero, their energies agreed within 0.13 meV per atom in nine of ten, but about one magnetic run in fifty ended in another state."}, "notes": ["The moments are spins alone, and a site's is that within a sphere whose radius is about 0.4 of its atom's shortest bond.", "A label such as Br3 counts that element's sites, in the structure's order.", "In our tests on five chlorides and bromides, the gap in r²SCAN with a U was up to 1.5 eV too narrow.", "With a U, an order of the d orbitals can distort a crystal far more than it really does."], "caution": "Some of these results are doubtful; see the notes after them.", "values": {"magnetic_order": "ferrimagnetic", "kind_of_order_is_decided_in_this_method": true, "net_moment_μB_per_formula_unit": 1.0, "magnetisation_T": 0.047, "site_moments_μB": {"Ag": -0.3, "V": 1.81, "Br3": -0.13, "Br2": -0.05, "Br1": -0.13}, "list_of_orders_from_another_structure_or_filling": [{"order": "parallel spins on V with Ag opposed", "energy_meV_per_magnetic_atom": 0}, {"order": "spins opposed in all of the V–V pairs at 6.19 Å and none at 6.78 Å", "energy_meV_per_magnetic_atom": 23}, {"order": "spins opposed in half of the V–V pairs at 6.19 Å and 2/3 at 6.78 Å", "energy_meV_per_magnetic_atom": 33}, {"order": "spins opposed in none of the V–V pairs at 6.19 Å and 2/3 at 6.78 Å", "energy_meV_per_magnetic_atom": 33}]}, "structure": {"cell": {"a": 7.034, "b": 11.321, "c": 6.301, "beta": 93.75}, "sites": [["Na", "2a", 0, 0, 0], ["Ag", "2b", 0, 0.676, 0.5], ["V", "2b", 0, 0.3313, 0.5], ["Br", "4c", 0.1375, 0.5013, 0.7403], ["Br", "4c", 0.1564, 0.1896, 0.7494], ["Br", "4c", 0.1987, 0.8359, 0.7176]], "relaxed_in": "r²SCAN+U+rVV10 (U = 1 eV on V)", "starting_structure": "a calculated one from the Alexandria database"}, "ground_state": {"method": "r²SCAN+U+rVV10", "program": "dft", "energy_above_hull_meV_per_atom": 44}, "notes_on_the_results": {"notes": ["By their coarse meshes of k-points, the list's energies can be several meV off.", "The runs in the list of orders had another structure, spin state or filling of the orbitals than the ground state, so their energies don't measure the coupling of its spins.", "The crystal's relaxation began in space group P312 with 9 atoms in the primitive cell, and didn't keep that symmetry.", "This is the lowest state found from 13 collinear starts. The list's distances and energies, per V, are from rougher runs with fewer k-points, on the structure to which parallel spins first relaxed. With the two compared states relaxed and with the full k-points, the best other state whose large spins aren't parallel (spins opposed in half of the pairs at 6.19 Å and 2/3 at 6.78 Å) lies 4.2 meV per V higher. The best other state turns over less often than the simplest orders do, as with two layers up and two down, or unevenly, as with one spin in four. Against parallel spins, the lowest of the simplest lies at +33 meV per V in the rougher runs. The list leaves out further states, from +37 up.", "Parallel spins gain 89 meV per V on leaving the crystal's symmetry, under which the electrons share a degenerate level's orbitals equally. That comes from filling some of those orbitals rather than others, together with the distortion, and mostly from the filling if the atoms hardly move.", "The electrons with a U may settle in several states, and this is the lowest that a search found in this cell. The orbitals with a U have less symmetry than the starting structure, and the atoms were free to follow."]}}